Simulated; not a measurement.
{"material": "Pd(001) on HfSiO₄(100) (zircon structure)", "family": "metal films on oxides and halides", "design": {"metal": "Pd(001)", "substrate": "HfSiO4(100)"}, "interface": "Pd(001) on HfSiO₄(100) (zircon structure)", "metal_structure": "fcc", "model": "A clean film on a clean face, at 0 K. It is strained to a common cell with at least six of its atoms to a layer, and never to a smaller one or a multiple of that, even where the two lattices match, so it usually meets the face at many different sites. The work of adhesion is the work to part them, or twice the metal's surface energy if that is less. The contact angle follows from it by the Young–Dupré equation.", "method": "r²SCAN+rVV10 with PAW at 450 eV, in the DFT code. The learned potential PET-MAD searched for the face's reconstruction and the film's placing, and DFT relaxed the lowest that it found, with the ceramic's lower half held and the film's outer layers rigid. There is no dipole correction. Each material's crystal and surface energy, and an insulator's band edges, were calculated once beforehand, and aren't among this design's timed runs.", "check_against_measurements": {"summary": "The work of adhesion was compared with published wetting, mostly read at second hand (Harding 1970, Ogino 1973, Li 1992, Gladkikh 2015, and others). Nearly all is of liquid drops, whose works were divided by 0.78, the median ratio of the liquids' measured tensions to the calculated surface energies. On 46 pairs, changes were 0.73 J/m² off, against 0.84 for predicting none, but changes of substrate alone were no better than predicting none, and Fe, Co and Ni on silica came out about 1 J/m² too low. So the least change is supported only for a change of metal. A single contact angle, fitted to all pairs, does better, at 0.60. Pairs that reacted in the laboratory were left out, though some are allowed here, such as Ti on MgO. The angle was not scored, and the height and the barrier are unchecked. Three pairs that were found later, on Y₂O₃ and BaTiO₃, were missed by 0.4 to 0.6 J/m², and leave those figures nearly as they are. Only 16 of the listed crystals were compared, so the rest are unchecked, as are films of Sb, Bi and compounds.", "properties": {"work of adhesion": {"bar": "missed, with an error in a change of 0.73 J/m² where at most 0.45 was allowed, and 73% of signs right where 80% were needed", "least_change_taken_as_resolved": "0.8 J/m²"}}, "failed": {"a work of adhesion's change between two substrates": "an error in a change of 0.68 J/m², against a bar of 0.45 and 0.60 for predicting no change"}}, "warnings": ["To fit the cell, the film is strained by over 7% in one direction, far more than a thick film would hold. The work to part is that strained film's, while the metal's surface energy, which sets the contact angle and caps the work of adhesion, is the unstrained one."], "work_of_adhesion_J_per_m2": 1.1, "work_to_part_J_per_m2": 1.1, "work_to_part_before_sides_relax_J_per_m2": 1.38, "work_to_part_by_PET_MAD_J_per_m2": 0.64, "given_back_as_sides_relax_J_per_m2": {"film": 0.05, "ceramic": 0.22}, "contact_angle_degrees": 118, "metal_surface_energy_J_per_m2": 2.1, "ceramic_surface_energy_mean_of_both_faces_J_per_m2": 1.37, "first_layer_above_highest_ceramic_atom_angstrom": 1.8, "first_layer_to_nearest_ceramic_atom": {"Pd–O": {"least_angstrom": 2.07, "mean_angstrom": 2.66, "film_atoms": 10, "film_atoms_near_the_least": 4, "near_means_within_angstrom": 0.35}, "Pd–Hf": {"least_angstrom": 3.02, "mean_angstrom": 3.55, "film_atoms": 10, "film_atoms_near_the_least": 5, "near_means_within_angstrom": 0.35}, "Pd–Si": {"least_angstrom": 3.13, "mean_angstrom": 3.53, "film_atoms": 10, "film_atoms_near_the_least": 5, "near_means_within_angstrom": 0.35}}, "in_the_top_angstrom_of_a_cell_of_the_bare_face": "2 O", "area_angstrom2": 78.3, "film_principal_strains": [0.0837, -0.0455], "angle_as_laid_between_film_shortest_in_plane_bond_and_face_shortest_repeat_degrees": 0.0, "k_mesh": [4, 2, 1], "electron_barrier_with_HSE06_edges_eV": 3.3, "ceramic_HSE06_gap_on_its_mesh_eV": 7.3, "barrier_range_over_the_middle_atoms_eV": 0.46, "barrier_definition": "The bulk's HSE06 conduction edge, lined up on the electrostatic potential at the slab's middle atoms, less the slab's r²SCAN+rVV10 Fermi level. The range is the span of those atoms' line-ups. That span is between single sites of a thin, relaxed slab, and isn't the mean's error. In 173 test designs the innermost atoms alone moved the mean by at most about 0.25 eV.", "bulk_HSE06_and_r2SCAN_edges_seconds_on_16_CPUs": 36, "structure_relaxed_by_PET_MAD": {"cell_angstrom": [[5.964, 0.0, 0.0], [0.0, 13.133, 0.0], [0.0, 0.0, 27.601]], "elements": ["O", "O", "O", "O", "Hf", "Hf", "Si", "Si", "O", "O", "O", "O", "Hf", "Hf", "Si", "Si", "O", "O", "O", "O", "O", "O", "O", "O", "O", "O", "O", "O", "Hf", "Hf", "Si", "Si", "O", "O", "O", "O", "Hf", "Hf", "Si", "Si", "O", "O", "O", "O", "O", "O", "O", "O", "O", "O", "O", "O", "Hf", "Hf", "O", "O", "Si", "Si", "O", "O", "Hf", "Hf", "Si", "Si", "O", "O", "O", "O", "O", "O", "O", "O", "Pd", "Pd", "Pd", "Pd", "Pd", "Pd", "Pd", "Pd", "Pd", "Pd", "Pd", "Pd", "Pd", "Pd", "Pd", "Pd", "Pd", "Pd", "Pd", "Pd", "Pd", "Pd", "Pd", "Pd", "Pd", "Pd", "Pd", "Pd", "Pd", "Pd", "Pd", "Pd", "Pd", "Pd", "Pd", "Pd", "Pd", "Pd", "Pd", "Pd"], "positions_angstrom": [[2.48, 1.641, 5.5], [2.48, 8.208, 5.5], [3.483, 4.925, 5.5], [3.483, 11.491, 5.5], [5.156, 4.925, 6.723], [5.156, 11.491, 6.723], [3.689, 1.642, 6.557], [3.689, 8.208, 6.557], [4.838, 2.825, 6.553], [4.838, 9.391, 6.553], [4.838, 0.458, 6.553], [4.838, 7.025, 6.553], [0.808, 1.642, 6.723], [0.808, 8.208, 6.723], [2.274, 4.925, 6.557], [2.274, 11.491, 6.557], [1.126, 6.108, 6.553], [1.126, 12.674, 6.553], [1.126, 3.742, 6.553], [1.126, 10.308, 6.553], [2.705, 1.642, 7.901], [2.705, 8.208, 7.901], [3.259, 4.925, 7.901], [3.259, 11.492, 7.901], [5.618, 4.925, 8.747], [5.618, 11.492, 8.747], [0.346, 1.642, 8.747], [0.346, 8.208, 8.747], [2.237, 1.642, 9.956], [2.237, 8.208, 9.956], [0.746, 4.925, 9.956], [0.746, 11.492, 9.956], [1.82, 6.139, 9.956], [1.82, 12.706, 9.956], [1.82, 3.711, 9.956], [1.82, 10.277, 9.956], [3.728, 4.925, 9.956], [3.728, 11.492, 9.956], [5.219, 1.642, 9.956], [5.219, 8.208, 9.956], [4.144, 2.856, 9.956], [4.144, 9.423, 9.956], [4.144, 0.427, 9.956], [4.144, 6.994, 9.956], [5.642, 4.928, 11.196], [5.641, 11.49, 11.189], [0.322, 1.647, 11.192], [0.323, 8.205, 11.194], [2.668, 1.654, 12.026], [2.668, 8.19, 12.041], [3.296, 4.933, 12.05], [3.294, 11.485, 12.02], [5.208, 4.921, 13.235], [5.212, 11.489, 13.227], [4.814, 2.841, 13.318], [4.817, 9.404, 13.302], [3.708, 1.637, 13.281], [3.705, 8.207, 13.303], [4.819, 0.442, 13.285], [4.818, 7.007, 13.336], [0.753, 1.638, 13.23], [0.758, 8.21, 13.232], [2.262, 4.923, 13.317], [2.254, 11.491, 13.275], [1.149, 6.123, 13.342], [1.147, 12.689, 13.289], [1.146, 3.725, 13.32], [1.148, 10.29, 13.302], [2.549, 1.627, 14.41], [2.554, 8.221, 14.444], [3.412, 4.92, 14.461], [3.42, 11.496, 14.397], [6.095, 14.348, 16.266], [5.858, 11.712, 16.255], [6.058, 9.079, 16.275], [5.973, 6.461, 16.314], [5.94, 16.975, 16.287], [9.195, 14.306, 16.372], [8.715, 11.73, 16.375], [9.12, 9.12, 16.371], [8.962, 6.467, 16.413], [8.891, 16.936, 16.388], [7.501, 15.649, 18.236], [7.456, 13.028, 18.257], [7.433, 10.396, 18.261], [7.491, 7.779, 18.245], [7.424, 5.146, 18.259], [4.547, 15.655, 18.262], [4.501, 13.024, 18.252], [4.477, 10.402, 18.237], [4.55, 7.772, 18.264], [4.492, 5.142, 18.255], [5.987, 14.34, 20.155], [5.987, 11.713, 20.155], [5.987, 9.086, 20.155], [5.987, 6.46, 20.155], [5.987, 16.966, 20.155], [8.969, 14.34, 20.155], [8.969, 11.713, 20.155], [8.969, 9.086, 20.155], [8.969, 6.46, 20.155], [8.969, 16.966, 20.155], [7.478, 15.653, 22.101], [7.478, 13.026, 22.101], [7.478, 10.4, 22.101], [7.478, 7.773, 22.101], [7.478, 5.146, 22.101], [4.496, 15.653, 22.101], [4.496, 13.026, 22.101], [4.496, 10.4, 22.101], [4.496, 7.773, 22.101], [4.496, 5.146, 22.101]]}, "structure_relaxed_by_DFT": {"cell_angstrom": [[5.964, 0.0, 0.0], [0.0, 13.133, 0.0], [0.0, 0.0, 27.601]], "elements": ["O", "O", "O", "O", "Hf", "Hf", "Si", "Si", "O", "O", "O", "O", "Hf", "Hf", "Si", "Si", "O", "O", "O", "O", "O", "O", "O", "O", "O", "O", "O", "O", "Hf", "Hf", "Si", "Si", "O", "O", "O", "O", "Hf", "Hf", "Si", "Si", "O", "O", "O", "O", "O", "O", "O", "O", "O", "O", "O", "O", "Hf", "Hf", "O", "O", "Si", "Si", "O", "O", "Hf", "Hf", "Si", "Si", "O", "O", "O", "O", "O", "O", "O", "O", "Pd", "Pd", "Pd", "Pd", "Pd", "Pd", "Pd", "Pd", "Pd", "Pd", "Pd", "Pd", "Pd", "Pd", "Pd", "Pd", "Pd", "Pd", "Pd", "Pd", "Pd", "Pd", "Pd", "Pd", "Pd", "Pd", "Pd", "Pd", "Pd", "Pd", "Pd", "Pd", "Pd", "Pd", "Pd", "Pd", "Pd", "Pd", "Pd", "Pd"], "positions_angstrom": [[2.48, 1.641, 5.5], [2.48, 8.208, 5.5], [3.483, 4.925, 5.5], [3.483, 11.491, 5.5], [5.156, 4.925, 6.723], [5.156, 11.491, 6.723], [3.689, 1.642, 6.557], [3.689, 8.208, 6.557], [4.838, 2.825, 6.553], [4.838, 9.391, 6.553], [4.838, 0.458, 6.553], [4.838, 7.025, 6.553], [0.808, 1.642, 6.723], [0.808, 8.208, 6.723], [2.274, 4.925, 6.557], [2.274, 11.491, 6.557], [1.126, 6.108, 6.553], [1.126, 12.674, 6.553], [1.126, 3.742, 6.553], [1.126, 10.308, 6.553], [2.705, 1.642, 7.901], [2.705, 8.208, 7.901], [3.259, 4.925, 7.901], [3.259, 11.492, 7.901], [5.618, 4.925, 8.747], [5.618, 11.492, 8.747], [0.346, 1.642, 8.747], [0.346, 8.208, 8.747], [2.237, 1.642, 9.956], [2.237, 8.208, 9.956], [0.746, 4.925, 9.956], [0.746, 11.492, 9.956], [1.82, 6.139, 9.956], [1.82, 12.706, 9.956], [1.82, 3.711, 9.956], [1.82, 10.277, 9.956], [3.728, 4.925, 9.956], [3.728, 11.492, 9.956], [5.219, 1.642, 9.956], [5.219, 8.208, 9.956], [4.144, 2.856, 9.956], [4.144, 9.423, 9.956], [4.144, 0.427, 9.956], [4.144, 6.994, 9.956], [5.636, 4.926, 11.182], [5.634, 11.49, 11.174], [0.331, 1.645, 11.175], [0.33, 8.205, 11.179], [2.668, 1.653, 11.993], [2.668, 8.198, 12.01], [3.297, 4.931, 12.018], [3.297, 11.486, 11.987], [5.211, 4.924, 13.253], [5.219, 11.494, 13.236], [4.811, 2.85, 13.261], [4.82, 9.411, 13.255], [3.719, 1.642, 13.236], [3.72, 8.209, 13.254], [4.816, 0.439, 13.237], [4.816, 7.003, 13.278], [0.75, 1.638, 13.24], [0.755, 8.214, 13.248], [2.247, 4.926, 13.265], [2.248, 11.492, 13.229], [1.148, 6.13, 13.285], [1.153, 12.696, 13.237], [1.147, 3.724, 13.272], [1.156, 10.286, 13.249], [2.558, 1.641, 14.363], [2.572, 8.205, 14.4], [3.39, 4.934, 14.418], [3.415, 11.491, 14.349], [6.018, 14.343, 16.161], [5.93, 11.709, 16.161], [6.004, 9.078, 16.153], [5.973, 6.456, 16.152], [5.961, 16.972, 16.15], [9.159, 14.301, 16.301], [8.743, 11.73, 16.309], [9.082, 9.124, 16.283], [8.97, 6.465, 16.274], [8.913, 16.93, 16.279], [7.489, 15.655, 18.105], [7.446, 13.03, 18.143], [7.425, 10.387, 18.146], [7.476, 7.767, 18.1], [7.427, 5.147, 18.119], [4.543, 15.66, 18.144], [4.501, 13.021, 18.137], [4.479, 10.395, 18.116], [4.544, 7.766, 18.132], [4.504, 5.146, 18.109], [5.984, 14.337, 19.999], [5.984, 11.71, 19.999], [5.984, 9.084, 19.999], [5.984, 6.457, 19.999], [5.984, 16.964, 19.999], [8.966, 14.337, 19.999], [8.966, 11.71, 19.999], [8.966, 9.084, 19.999], [8.966, 6.457, 19.999], [8.966, 16.964, 19.999], [7.474, 15.65, 21.945], [7.474, 13.024, 21.945], [7.474, 10.397, 21.945], [7.474, 7.771, 21.945], [7.474, 5.144, 21.945], [4.492, 15.65, 21.945], [4.492, 13.024, 21.945], [4.492, 10.397, 21.945], [4.492, 7.771, 21.945], [4.492, 5.144, 21.945]]}, "run_times": ["search of a film's placings with PET-MAD (112 atoms): 90 s on 16 vCPUs (Intel Xeon).", "r²SCAN+rVV10 relaxation of a slab, 5 runs (40 to 112 atoms): 37 to 614 s each on 16 vCPUs (AMD EPYC, Intel Xeon).", "r²SCAN+rVV10 levels of a slab (112 atoms): 98 s on 16 vCPUs (AMD EPYC)."]}